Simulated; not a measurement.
{"formula": "Mg4Pt2AlSi", "space_group": "P-6m2", "property": "optical response and colour of a metal", "method": {"name": "r²SCAN", "program": "dft", "known_error": "In our tests on 21 metals, its reflectance near 633 nm missed the measured one by 4 percentage points in the median, but by 19 to 28 in copper, TiN and AuAl₂, and in an earlier test by 38 in VN."}, "notes": ["The spectrum is that of independent particles, without local fields or spin–orbit coupling. The free electrons' damping isn't calculated, but taken as 0.1 eV. The transitions between bands are smeared by 0.1 eV, and their lifetimes, which would smooth peaks and dips, are left out.", "A reflectance is a flat surface's at normal incidence, and the colour is that of its mirror reflection in daylight. They and ε are means over polarisations. The film is free-standing and has that mean ε, and the sunlight is AM1.5G. The sphere is far smaller than the wavelength, and a value for a range is a mean over photon energy. The dip is the lowest clear local minimum from 390 to 750 nm, and its place is only rough.", "The lowest plasmon is taken as the first energy at which ε₁ rises through zero with an ε₂ under 2, or under 5 if that zero is sharp. The strongest peak of energy loss can lie far higher. Over 8 eV ε₁ often grazes zero, so the plasmon can be many eV wide, and another zero could have counted. Its energy hasn't been tested against measurement."], "values": {"unscreened_plasma_energy_of_free_electrons_eV": 4.88, "least_unscreened_plasma_energy_over_polarisations_eV": 1.26, "polarisation_of_plasmon_and_onset": "across c", "lowest_plasmon_eV": 15.41, "interband_onset_eV": null, "reflectance_percent": {"450 nm": 45, "550 nm": 53, "633 nm": 50, "650 nm": 49}, "permittivity_at_633_nm": {"ε1": 6.7, "ε2": 17}, "dip_in_reflectance": {"wavelength_nm": 480, "reflectance_percent": 43}, "interband_ε2": {"0.5 eV": 6.0, "0.75 eV": 23, "1 eV": 15, "1.25 eV": 13, "1.5 eV": 13, "2 eV": 18, "3 eV": 14, "5 eV": 7.8}, "colour_CIELAB": {"L*": 77, "a*": 0, "b*": 6, "C*": 6}, "sunlight_absorbed_by_an_opaque_piece_percent": 46, "daylight_through_a_10_nm_film_percent": 28, "width_of_hyperbolic_range_eV": 0.29, "absorption_of_a_small_sphere_in_water_um2_per_um3": {"400 to 700 nm": 16, "700 to 1350 nm": 5.5}, "mean_interband_ε2_from_800_to_2500_nm": 15}, "structure": {"cell": {"a": 4.312, "c": 8.58}, "sites": [["Mg", "2g", 0, 0, 0.3307], ["Mg", "2h", "1/3", "2/3", 0.1638], ["Pt", "1a", 0, 0, 0], ["Pt", "1d", "1/3", "2/3", 0.5], ["Al", "1e", "2/3", "1/3", 0], ["Si", "1f", "2/3", "1/3", 0.5]], "relaxed_in": "r²SCAN", "starting_structure": "a calculated one from the Open Quantum Materials Database"}, "ground_state": {"method": "r²SCAN", "program": "dft", "energy_above_hull_meV_per_atom": 0, "magnetic_order": "none"}, "notes_on_the_results": {"notes": ["The free electrons' plasma energy is 4.88 eV (5.9 across c and 1.3 along c). The plasmon is given for light polarised across c, where the crystal conducts best. That polarisation's ε₁ first rises through zero at 1.86 eV, but with an ε₂ of 15 that is too damped to count as a plasmon. The lowest zero that is sharp, or has little loss, is the plasmon at 15.41 eV.", "Up to 8 eV, the mean ε₂ of the transitions between bands has local peaks of 22 at 0.8 eV, 20 at 2.1 eV, 14 at 3.0 eV and 13 at 4.0 eV. For light polarised across c, the ε₂ of the transitions between bands is already over 1 at 0.3 eV, the lowest energy that is looked at, so no onset is given. A clear window, in which it stays under 1 just above the plasmon, is looked for only where the plasmon lies under 5 eV.", "At 633 nm, depending on the polarisation, it reflects 51% across c and 48% along c, a contrast of 3 points.", "The absorption of a small sphere of it in water has no strong, clear peak between 0.5 and 5 eV, but rises to 68 μm² per μm³ by 5 eV. The sphere's plasmon needs ε₁ near −3.5 and a small ε₂.", "From 0.38 eV to 0.67 eV the crystal is hyperbolic: ε₁ is negative for one polarisation and positive for another, and in both larger in size than ε₂. The loss matters least at 0.44 eV, where ε is −142 + 47i across c and 7.9 + 2.5i along c. Its lower end is set by the positive ε₁, and just beyond it ε is 4.5 + 4.5i along c. Its upper end is set by the negative ε₁, and just beyond it ε is −40 + 41i across c."]}, "run_times": {"this_property": ["r²SCAN single point with independent-particle optics (8 atoms, 500 k-points, 52 empty bands): 26 min on 4 vCPUs (AMD EPYC)."]}}